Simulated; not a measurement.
{"formula": "CoTa8Se8", "space_group": "Pnma", "property": "relaxed structure and formation energy", "method": {"name": "r²SCAN", "program": "dft", "known_error": "On magnetic metals in our tests, it missed measured formation enthalpies by 0.08 eV per atom and volumes by 2% on average. Its competing phases and elements may have used any of our builds. Put on one zero, their energies agreed within 0.13 meV per atom in nine of ten, but about one magnetic run in fifty ended in another state."}, "notes": ["A learned potential took the relaxation's first steps, and DFT finished it. No distortion of lower symmetry was looked for, except any that an order of spins or orbitals brings, so the crystal may be unstable against one.", "The values with spin–orbit coupling rest on a further run, with no atom moved and the spins started along c. All the others leave it out.", "The hull is built from a list of measured and predicted phases of these elements, in the same method. Most of those were relaxed by a learned potential and then loosely by DFT, which in a few left the potential's cell as it was.", "In our tests the cohesive energies of 22 transition metals missed by 0.4 eV per atom on average, and a compound carries its elements' errors in proportion.", "The states at the Fermi level are averaged over about 0.1 eV.", "A label such as Ta1 counts that element's sites, in the structure's order.", "Our list of phases has no other structure of this formula, so none was compared."], "caution": "Some of these results are doubtful; see the notes after them.", "structure": {"cell": {"a": 22.833, "b": 3.441, "c": 17.065}, "sites": [["Co", "4c", 0.0569, 0.25, 0.2063], ["Ta", "4c", 0.0143, 0.25, 0.8352], ["Ta", "4c", 0.0444, 0.25, 0.0386], ["Ta", "4c", 0.1676, 0.25, 0.2896], ["Ta", "4c", 0.2472, 0.25, 0.5445], ["Ta", "4c", 0.313, 0.25, 0.9341], ["Ta", "4c", 0.3774, 0.25, 0.6549], ["Ta", "4c", 0.4396, 0.25, 0.816], ["Ta", "4c", 0.4514, 0.25, 0.1977], ["Se", "4c", 0.0286, 0.25, 0.5889], ["Se", "4c", 0.1004, 0.25, 0.4218], ["Se", "4c", 0.1161, 0.25, 0.7652], ["Se", "4c", 0.1615, 0.25, 0.0461], ["Se", "4c", 0.2642, 0.25, 0.389], ["Se", "4c", 0.2708, 0.25, 0.7076], ["Se", "4c", 0.3314, 0.25, 0.0853], ["Se", "4c", 0.4278, 0.25, 0.4291]], "relaxed_in": "r²SCAN", "before_relaxation": {"source": "a calculated one from the Materials Project", "space_group": "Pnma", "cell": {"a": 22.742, "b": 3.45, "c": 17.061}, "sites": [["Co", "4c", 0.0544, 0.25, 0.2091], ["Ta", "4c", 0.0169, 0.25, 0.8343], ["Ta", "4c", 0.0448, 0.25, 0.0417], ["Ta", "4c", 0.1673, 0.25, 0.2929], ["Ta", "4c", 0.2454, 0.25, 0.5521], ["Ta", "4c", 0.3151, 0.25, 0.9388], ["Ta", "4c", 0.3771, 0.25, 0.6587], ["Ta", "4c", 0.4426, 0.25, 0.8173], ["Ta", "4c", 0.4459, 0.25, 0.1965], ["Se", "4c", 0.0309, 0.25, 0.5873], ["Se", "4c", 0.0979, 0.25, 0.4243], ["Se", "4c", 0.121, 0.25, 0.768], ["Se", "4c", 0.1625, 0.25, 0.0497], ["Se", "4c", 0.2637, 0.25, 0.3958], ["Se", "4c", 0.2689, 0.25, 0.7129], ["Se", "4c", 0.3352, 0.25, 0.0907], ["Se", "4c", 0.4261, 0.25, 0.4311]]}}, "values": {"formation_energy_eV_per_atom": -0.743, "energy_above_hull_meV_per_atom": 0, "cohesive_energy_eV_per_atom": 5.95, "band_gap_eV": 0.0, "states_at_fermi_level_per_eV_per_atom": 0.37, "unenhanced_sommerfeld_coefficient_mJ_per_K2_per_mol_of_atoms": 0.87, "density_g_per_cm3": 10.59, "volume_Å3_per_atom": 19.72, "magnetic_order": "antiferromagnetic", "kind_of_order_is_decided_in_this_method": true, "net_moment_μB_per_formula_unit": 0.0, "formation_energy_with_spin_orbit_eV_per_atom": -0.743, "band_gap_with_spin_orbit_eV": 0.0, "states_at_fermi_level_with_spin_orbit_per_eV_per_atom": 0.36, "dimensions_of_bonding": 3, "is_polar": false, "nearest_neighbours_Å": {"Co–Ta": 2.45, "Ta–Se": 2.57}, "neighbours": {"Co": "9 Ta (6 at 2.45 to 2.54 and 3 at 2.88 to 2.91 Å)", "Ta1, Ta6 and Ta7": "2 Co at 2.45 to 2.54 Å, 3 Se at 2.59 to 2.70 Å and 9 Ta at 3.01 to 3.54 Å", "Ta2": "4 Se (2 at 2.62, 1 at 2.67 and 1 at 2.72 Å), 1 Co at 2.88 Å and 9 Ta at 2.97 to 3.54 Å", "Ta3": "4 Se (2 at 2.63, 1 at 2.73 and 1 at 2.78 Å), 1 Co at 2.90 Å and 8 Ta (6 at 3.03 to 3.05 and 2 at 3.44 Å)", "Ta4": "6 Se at 2.58 to 2.84 Å and 5 Ta (2 at 2.90, 2 at 3.44 and 1 at 3.52 Å) [TaSe₆ octahedron, angles 79 to 112°]", "Ta5": "5 Se (2 at 2.58, 1 at 2.61 and 2 at 2.63 Å) and 7 Ta (4 at 2.90 to 3.04 and 3 at 3.44 to 3.52 Å)", "Ta8": "5 Se (2 at 2.57, 2 at 2.58 and 1 at 3.35 Å), 1 Co at 2.91 Å and 6 Ta (2 at 3.01, 2 at 3.03 and 2 at 3.44 Å) [2 more Se at 3.97 to 3.99 Å]", "Se1 and Se3": "3 Ta at 2.57 to 2.61 Å", "Se2 and Se8": "5 Ta at 2.62 to 2.73 Å", "Se4": "5 Ta (1 at 2.67, 2 at 2.68 and 2 at 2.70 Å)", "Se5 and Se6": "4 Ta at 2.58 to 2.84 Å", "Se7": "4 Ta (2 at 2.58, 1 at 2.61 and 1 at 3.35 Å)"}, "shortest_distances_of_other_pairs_Å": {"Co–Co": 3.44}, "lowest_mixture_of_other_formulas": [{"formula": "CoTa4Se4", "space_group": "Pbam", "share_of_atoms": 0.529, "formation_energy_eV_per_atom": -0.717, "structure_is_by_analogy": true}, {"formula": "Ta3Se4", "space_group": "P6_3/m", "share_of_atoms": 0.275, "formation_energy_eV_per_atom": -0.84, "structure_is_by_analogy": true}, {"formula": "Ta3Se2", "space_group": "Aem2", "share_of_atoms": 0.196, "formation_energy_eV_per_atom": -0.63, "structure_is_by_analogy": true}], "energy_above_that_mixture_meV_per_atom": -10}, "notes_on_the_results": {"notes": ["Through its 3 to 6 Se, each Ta shares a face with 0 to 1 Ta, edges with 0 to 7 Ta, and corners with 3 to 10 Ta (Ta–Se–Ta 68 to 140°). That count leaves out Co.", "The formation energy is relative to ferromagnetic fcc Co (lower in r²SCAN than its usual form), bcc Ta and trigonal Se.", "The relaxed crystal is itself among the listed phases, one from the Materials Project, and the Materials Project or the COD lists a sample in its space group.", "DFT often gives a metal weak moments that the real one lacks, so this one's may not be real."]}, "run_times": {"relaxation_and_ground_state": ["The learned potential PET-OMat, first guess at the structure, which DFT may not use (68 atoms): 9 s on 4 vCPUs (Intel Xeon).", "r²SCAN single point, 26 runs: from 27 s (68 atoms, 24 k-points, light settings) to 20 min (136 atoms, 48 k-points, spin-polarised) on 16 vCPUs, summing to 1.8 h.", "r²SCAN relaxation, 5 runs: from 2.3 min (68 atoms, 36 k-points, 8 steps) to 47 min (136 atoms, 16 k-points, spin-polarised, 13 steps) on 16 vCPUs, summing to 82 min.", "r²SCAN single point with band energies (136 atoms, 40 k-points, bands at 54 k-points, spin-polarised): 13 min on 16 vCPUs (AMD EPYC).", "r²SCAN single point with density of states (136 atoms, 10 k-points, 80-point k-mesh for the density of states, spin-polarised): 15 min on 16 vCPUs (Intel Xeon).", "r²SCAN+SOC single point with density of states (136 atoms, 10 k-points, 80-point k-mesh for the density of states): 50 min on 32 vCPUs (Intel Xeon).", "Together these used 86 vCPU-hours."]}}